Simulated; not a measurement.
{"reaction": "[Fe(C₂O₄)(H₂O)₄] + C₂O₄²⁻ ⇌ [Fe(C₂O₄)₂(H₂O)₂]²⁻ + 2 H₂O", "what": "Binding of C₂O₄²⁻, to give Fe(II) with 2 × oxalate, at a net charge of −2", "ligand": {"name": "oxalate", "as_a_neutral_molecule": "C₂H₂O₄", "SMILES_without_its_movable_protons,_and_with_its_donors_numbered": "[O-:1]C(=[O:2])C([O-:3])=[O:4]"}, "about": "An equilibrium in water at 25 °C and infinite dilution, of the sort that decides what wet etches, cleans and polishes dissolve and keep in solution. A complex here has one central atom, and is given in its lowest form found, with whatever number of bound waters that has. Ions and ligands are crossed to fill series, so many of these species would really precipitate, polymerise or react further, or form too slowly to be seen, and none of that is considered.", "series": ["Binding of C₂O₄²⁻, to give M(II) with 2 × oxalate, at a net charge of −2", "Binding of L, with a charge of −2, to give Fe(II) with 2 × L, at a net charge of −2", "Binding of C₂O₄²⁻, to give Fe(II) with n × oxalate, at a net charge of +2 − 2n"], "method": {"solvent": "There are two models of the water, both inside a continuum. The fuller one gives each solute 12 explicit outer waters, beyond any that are bound to its centre. The other has no outer waters. The continuum has no hydrogen bonds, and hydrates small or highly charged ions too weakly, so without outer waters a reaction that neutralises charge is often too favourable by many powers of ten.", "structures": "The learned potential OrbMol-v2, with a cheap continuum and corrections from DFT, searched the number of bound waters, the donors, the protons' places, the shape and the conformation. The lowest forms were then relaxed in B3LYP-D4 by PySCF, in C-PCM water with SMD's radii, with def2-SVP on H to F, def2-TZVP on heavier atoms (less the main groups' f functions), and diffuse functions on N, chalcogens and halogens. They were ranked by their free energy in ωB97M-V, the main method, less 8 kJ/mol for each bound water, which is our estimate of its gain from outer waters. The lowest was given outer waters, as were any close second and any likely form with one or two more bound waters, which may last only among outer ones. The lowest of those was then taken, by that method and the potential's vibrations, or by DFT's own where those were in doubt. It's used in every method. The model with no outer waters uses the form from which that cluster was begun, which needn't be its own lowest. Except under its clusters, a species is described below as it is with no outer waters.", "outer_waters": "The learned potential searched about 250 arrangements of the outer waters on that form, and B3LYP-D4 relaxed the whole of the likeliest cluster in which the solute keeps its protons and ligands. Its vibrations are from one-sided differences of DFT's forces, less the potential's estimate of their anharmonic error. A solute X has the chemical potential of X(H₂O)₁₂, less that of (H₂O)₁₂ at a twelfth of the liquid's concentration. One minimum so stands for the liquid's many arrangements. Bound waters may come off as it relaxes, which leaves more than 12 outer ones, and those further ones are subtracted at water's own chemical potential. The solute's conformation isn't searched again among the waters, so it may keep an inner hydrogen bond that they would really open. A free ligand, or an ion with only water's ligands, usually has the mean of two or three independent searches. Any CCSD(T) value with outer waters is ωB97M-V's, plus what CCSD(T) changes in the reaction without them, in which each proton is for this counted as H₃O⁺ less H₂O. There is none if a species has another form among the waters.", "free_energies": "All methods share the terms for nuclear motion: a rigid rotor with B3LYP-D4's unscaled harmonic vibrations, from differences of its forces, with Grimme's free-rotor entropy for modes under about 100 cm⁻¹. Small imaginary wavenumbers, which waters' nearly free turns often give, count as real. The terms include the spin's multiplicity and the symmetry number, which for a complex and its clusters is that of its donors on the nearest ideal polyhedron, halved if it's chiral and its ligand isn't. A linear complex has the whole molecule's, if that is larger. Other forms, conformers and orbital degeneracy aren't counted. Solutes are at 1 mol/L, and water is the pure liquid.", "stand_ins": "So it searched again, with a closed-shell element standing in for the centre, for the forms and outer waters of [Fe(C₂O₄)₂(H₂O)₂]²⁻. DFT relaxed both results with the real element, and the second was taken if it was clearly lower or a new form.", "energies": "Final energies are single points by PySCF, in the def2-TZVPD basis with density fitting, in SMD's continuum of water at 25 °C, with SMD18's radii for Br and I and at least 2 Å for each metal. Elements past Kr have def2's scalar-relativistic core potentials, and there is no other relativity, no spin–orbit coupling and no counterpoise correction. The second continuum is C-PCM, with 1.2 times the van der Waals radii (1.32 Å for H, and at least 2.4 Å for metals) and no surface tensions. The values in a vacuum are on the same structures. There most ions with two or more negative charges don't bind their last electrons, which only the basis holds in. Open shells are unrestricted. Several fillings of the centre's open shell were tried where its levels lie close.", "water": "With outer waters, a water molecule's chemical potential is the step from (H₂O)₁₂ to (H₂O)₁₃, by the means of about 16 searches of each. Without them, it's that of one molecule in the continuum, at 55.34 mol/L.", "properties": "Charges, spins and Wiberg's bond orders are of ωB97M-V's orbitals in SMD, in intrinsic atomic orbitals that are built on the free atoms' Hartree–Fock orbitals. The frontier levels are that calculation's too, where the lowest empty one is often a diffuse state, and the dipole is about the centre of mass.", "tests": "Of 464 species that were searched again with twice the starts, 13 came out over 14 kJ/mol lower with outer waters, which is 2.5 powers of ten in a constant, and 13 as much higher. The largest fall was 25 kJ/mol. Of 925 searches of outer waters on ions that had several, 1 ended over 25 kJ/mol above their middle one, or the lower of two. Such a stray is left out, but wouldn't be noticed in a complex with a ligand, which nearly always has only one. In 189 reactions with no outer waters, ωB97M-V/def2-QZVPPD was 2.9 kJ/mol from the main method on average (4.2% of their free energies' mean size). In 189 reactions with no outer waters, ωB97M-V by Psi4 was 0.9 kJ/mol from the main method on average (1.3% of their free energies' mean size).", "runs": "The runs below include those on rival forms, whose warnings needn't apply to the forms that are used."}, "results": [{"model": "with 12 outer waters", "equation": "[Fe(C₂O₄)(H₂O)₄] + C₂O₄²⁻ ⇌ [Fe(C₂O₄)₂(H₂O)₂]²⁻ + 2 H₂O", "known_error": "Against 553 binding constants that were measured, or follow from measured constants, ωB97M-V's values with 12 outer waters were 2.5 powers of ten off on average (50% of their mean size), with a mean error of +1.8. The other methods' average misses were: PBE0-D3(BJ) 3.3, r²SCAN-D4 2.9, CCSD(T) 2.5 (on 131). Between like-charged cases that differ only in the ion or the ligand, the 2741 changes were off by 67% of their measured mean size, and 92% of the 1754 of a power of ten or more had the right sign. Within one oxidation state, the 2708 changes were off by 67% of their measured mean size, and 92% of the 1736 of a power of ten or more had the right sign. The check of ωB97M-V, whose marks were 2 powers of ten, 50% and 85%, was missed. For the 172 with a ligand that we class, like this one, as binding by two donors, the mean error was +2.3, with a standard deviation of 1.8. For the 9 with this case's charges, the mean error was +1.2, with a standard deviation of 2.5. For the 8 with this ion, the mean error was +4.6, with a standard deviation of 3.8. For the 9 with this ligand, the mean error was +1.9, with a standard deviation of 1.5.", "scatter": "Independent searches of one solute's outer waters scatter by about 6 kJ/mol, which here is a standard deviation of about 1.5 in the value.", "log₁₀ K of binding": {"ωB97M-V": 3.5, "PBE0-D3(BJ)": 4.0, "r²SCAN-D4": 4.3}, "agreement": "The 3 methods agree in sign, and span 0.8, or 23% of ωB97M-V's value. They share the structures and the model of the water, whose errors aren't in that spread."}, {"model": "with no outer waters", "equation": "[Fe(C₂O₄)(H₂O)₄] + C₂O₄²⁻ ⇌ [Fe(C₂O₄)₂(H₂O)₂]²⁻ + 2 H₂O", "known_error": "Against 553 binding constants that were measured, or follow from measured constants, ωB97M-V's values with no outer waters were 9.3 powers of ten off on average (185% of their mean size), with a mean error of +9.3. The other methods' average misses were: PBE0-D3(BJ) 10.0, r²SCAN-D4 10.1, LC-ωPBE-D3(BJ) 10.4, CCSD(T) 9.1 (on 188). Between like-charged cases that differ only in the ion or the ligand, the 2741 changes were off by 121% of their measured mean size, and 93% of the 1754 of a power of ten or more had the right sign. Within one oxidation state, the 2708 changes were off by 120% of their measured mean size, and 93% of the 1736 of a power of ten or more had the right sign. The check of ωB97M-V, whose marks were 2 powers of ten, 50% and 85%, was missed. For the 172 with a ligand that we class, like this one, as binding by two donors, the mean error was +9.8, with a standard deviation of 4.6. For the 9 with this case's charges, the mean error was +9.2, with a standard deviation of 4.6. For the 8 with this ion, the mean error was +8.9, with a standard deviation of 8.7. For the 9 with this ligand, the mean error was +8.8, with a standard deviation of 1.9.", "log₁₀ K of binding": {"ωB97M-V": 10.3, "PBE0-D3(BJ)": 9.8, "r²SCAN-D4": 10.4, "LC-ωPBE-D3(BJ)": 10.4}, "agreement": "The 4 methods agree in sign, and span 0.6, or 6% of ωB97M-V's value. They share the structures and the model of the water, whose errors aren't in that spread.", "in_another_continuum": {"ωB97M-V in C-PCM": 14.4}}], "free_energy's_parts_kJ_per_mol": {"ωB97M-V energy in a vacuum": -414.0, "ωB97M-V SMD solvation": 363.3, "B3LYP-D4 nuclear motion, with spin and symmetry": -7.9, "total with no outer waters": -58.6, "ωB97M-V change to the model with outer waters": 38.6, "total with 12 outer waters": -20.0}, "species": [{"species": "[Fe(C₂O₄)(H₂O)₄]", "spin": "quintet", "spins_tried": ["quintet"], "ωB97M-V_⟨S²⟩": 6.006, "coordination_number": 6, "shape": "octahedral", "opposite_each_other": ["H₂O and H₂O", "H₂O and carboxyl O of C₂O₄", "H₂O and carboxyl O of C₂O₄"], "bonds_to_the_centre": [{"donor": "carboxyl O of C₂O₄", "B3LYP-D4_lengths_Å": [2.066, 2.137], "ωB97M-V_bond_orders": [0.22, 0.17]}, {"donor": "H₂O", "B3LYP-D4_lengths_Å": [2.164, 2.167, 2.188, 2.189], "ωB97M-V_bond_orders": [0.15, 0.15, 0.14, 0.14]}], "ωB97M-V_charges_e": {"Fe": 1.42, "C₂O₄": -1.76, "H₂O, on average": 0.08}, "ωB97M-V_spin_on_the_centre": 3.78, "most_positive_proton": {"on": "O", "ωB97M-V_charge_e": 0.434, "B3LYP-D4_bond_length_Å": 0.971}, "ωB97M-V_levels_eV": {"highest filled": -8.383, "lowest empty": 0.501}, "ωB97M-V_dipole_D": 29.46, "ωB97M-V_SMD_solvation_energy_kJ_per_mol": -378.6, "B3LYP-D4_zero_point_energy_kJ_per_mol": 320.3, "symmetry_number": 2, "searched": {"relaxations by the learned potential": 660, "constitutions ranked by DFT": 86, "forms that DFT began to relax": 11}, "other_forms": [{"form": "[Fe(C₂O₄)(H₂O)₅]", "spin": "quintet", "shape": "pentagonal bipyramidal", "donors": {"carboxyl O of C₂O₄": 2, "H₂O": 5}, "free_energy_above_it_with_no_outer_waters_kJ_per_mol": {"ωB97M-V": 26.2, "PBE0-D3(BJ)": 30.6, "r²SCAN-D4": 25.1, "LC-ωPBE-D3(BJ)": 33.4}}, {"form": "[Fe(C₂O₄)(H₂O)₃]", "spin": "quintet", "shape": "trigonal bipyramidal", "donors": {"carboxyl O of C₂O₄": 2, "H₂O": 3}, "free_energy_above_it_with_no_outer_waters_kJ_per_mol": {"ωB97M-V": 13.7, "PBE0-D3(BJ)": 8.3, "r²SCAN-D4": 13.3, "LC-ωPBE-D3(BJ)": 7.4}}], "its_clusters_with_outer_waters": [{"hydrogen_bonds_given_to_the_outer_waters": 8, "hydrogen_bonds_taken_from_them": 6, "ωB97M-V_charge_on_them_e": 0.1, "B3LYP-D4_bonds_to_the_centre_Å": {"carboxyl O of C₂O₄": [2.118, 2.156], "H₂O": [2.125, 2.172, 2.185, 2.211]}, "ωB97M-V_chemical_potential_less_that_with_no_outer_waters_kJ_per_mol": -18.0}]}, {"species": "C₂O₄²⁻", "spin": "singlet", "ωB97M-V_most_negative_donor's_charge_e": -0.78, "ωB97M-V_levels_eV": {"highest filled": -8.676, "lowest empty": 1.176}, "ωB97M-V_dipole_D": 0.0, "ωB97M-V_SMD_solvation_energy_kJ_per_mol": -932.7, "B3LYP-D4_zero_point_energy_kJ_per_mol": 61.3, "symmetry_number": 4, "searched": {"relaxations by the learned potential": 176, "constitutions ranked by DFT": 1, "forms that DFT began to relax": 2}, "its_clusters_with_outer_waters": [{"hydrogen_bonds_given_to_the_outer_waters": 0, "hydrogen_bonds_taken_from_them": 8, "ωB97M-V_charge_on_them_e": -0.58, "ωB97M-V_chemical_potential_less_that_with_no_outer_waters_kJ_per_mol": -24.8}, {"hydrogen_bonds_given_to_the_outer_waters": 0, "hydrogen_bonds_taken_from_them": 8, "ωB97M-V_charge_on_them_e": -0.53, "ωB97M-V_chemical_potential_less_that_with_no_outer_waters_kJ_per_mol": -19.6}, {"hydrogen_bonds_given_to_the_outer_waters": 0, "hydrogen_bonds_taken_from_them": 8, "ωB97M-V_charge_on_them_e": -0.59, "ωB97M-V_chemical_potential_less_that_with_no_outer_waters_kJ_per_mol": -25.5}]}, {"species": "[Fe(C₂O₄)₂(H₂O)₂]²⁻", "spin": "quintet", "spins_tried": ["quintet"], "ωB97M-V_⟨S²⟩": 6.006, "coordination_number": 6, "shape": "octahedral", "opposite_each_other": ["H₂O and carboxyl O of C₂O₄", "H₂O and carboxyl O of C₂O₄", "carboxyl O of C₂O₄ and carboxyl O of C₂O₄"], "bonds_to_the_centre": [{"donor": "carboxyl O of C₂O₄", "B3LYP-D4_lengths_Å": [2.089, 2.089, 2.157, 2.159], "ωB97M-V_bond_orders": [0.2, 0.2, 0.16, 0.16]}, {"donor": "H₂O", "B3LYP-D4_lengths_Å": [2.208, 2.209], "ωB97M-V_bond_orders": [0.13, 0.13]}], "ωB97M-V_charges_e": {"Fe": 1.4, "C₂O₄, on average": -1.77, "H₂O, on average": 0.07}, "ωB97M-V_spin_on_the_centre": 3.77, "most_positive_proton": {"on": "O", "ωB97M-V_charge_e": 0.429, "B3LYP-D4_bond_length_Å": 0.97}, "ωB97M-V_levels_eV": {"highest filled": -7.894, "lowest empty": 0.768}, "ωB97M-V_dipole_D": 19.27, "ωB97M-V_SMD_solvation_energy_kJ_per_mol": -886.4, "B3LYP-D4_zero_point_energy_kJ_per_mol": 260.4, "symmetry_number": 1.0, "searched": {"relaxations by the learned potential": 616, "constitutions ranked by DFT": 64, "forms that DFT began to relax": 18}, "other_forms": [{"form": "[Fe(C₂O₄)₂(H₂O)]²⁻", "spin": "quintet", "shape": "trigonal bipyramidal", "donors": {"carboxyl O of C₂O₄": 4, "H₂O": 1}, "free_energy_above_it_with_no_outer_waters_kJ_per_mol": {"ωB97M-V": 8.6, "PBE0-D3(BJ)": 2.1, "r²SCAN-D4": 7.8, "LC-ωPBE-D3(BJ)": 1.6}}, {"form": "[Fe(C₂O₄)₂(H₂O)₃]²⁻", "spin": "quintet", "shape": "octahedral", "donors": {"carboxyl O of C₂O₄": 3, "H₂O": 3}, "free_energy_above_it_with_no_outer_waters_kJ_per_mol": {"ωB97M-V": 32.7, "PBE0-D3(BJ)": 28.4, "r²SCAN-D4": 26.5, "LC-ωPBE-D3(BJ)": 36.1}}], "B3LYP-D4_harmonic_wavenumbers_cm⁻¹": "28 37 41 53 71 73 88 100 113 118 120 144 148 184 198 217 264 273 280 334 340 343 346 473 492 493 494 495 501 575 576 767 770 859 860 893 895 1331 1334 1438 1445 1575 1579 1641 1645 1651 1657 3757 3758 3834 3836", "B3LYP-D4_atoms_Å": "Fe 0.000 0.000 0.000; O -3.316 1.854 1.701; C -2.448 1.186 1.113; O -1.194 1.391 1.140; C -2.899 -0.041 0.238; O -1.948 -0.679 -0.328; O -4.105 -0.313 0.146; O 0.507 -1.353 1.601; C 1.627 -1.142 2.164; O 2.113 -1.795 3.102; C 2.441 0.072 1.581; O 1.875 0.686 0.614; O 3.542 0.357 2.071; O 0.783 -1.468 -1.452; O -0.009 1.437 -1.678; H 0.578 -2.396 -1.253; H 0.517 -1.341 -2.376; H 0.030 2.372 -1.422; H 0.681 1.327 -2.351", "its_clusters_with_outer_waters": [{"hydrogen_bonds_given_to_the_outer_waters": 4, "hydrogen_bonds_taken_from_them": 10, "ωB97M-V_charge_on_them_e": -0.37, "B3LYP-D4_bonds_to_the_centre_Å": {"carboxyl O of C₂O₄": [2.099, 2.104, 2.169, 2.176], "H₂O": [2.153, 2.222]}, "ωB97M-V_chemical_potential_less_that_with_no_outer_waters_kJ_per_mol": -20.8}], "the_first_cluster's_B3LYP-D4_atoms_Å": "Fe 0.000 0.000 0.000; O -3.577 1.571 1.411; C -2.606 0.893 1.006; O -1.388 1.140 1.217; C -2.891 -0.370 0.130; O -1.863 -0.855 -0.453; O -4.046 -0.815 0.055; O 0.577 -1.412 1.553; C 1.772 -1.301 1.952; O 2.413 -2.159 2.593; C 2.472 0.044 1.561; O 1.783 0.792 0.788; O 3.602 0.300 1.996; O 1.008 -1.239 -1.445; O -0.088 1.610 -1.529; H 0.971 -2.222 -1.315; H 0.679 -1.048 -2.352; H -0.756 2.326 -1.369; H 0.791 2.055 -1.553; O 2.519 2.531 -1.152; H 3.101 2.074 -1.778; H 2.408 1.901 -0.399; O -1.957 3.550 -1.179; H -1.762 4.347 -1.694; H -2.107 3.861 -0.249; O -2.594 4.143 1.418; H -3.004 3.254 1.554; H -3.335 4.768 1.443; O 0.857 -3.930 -1.073; H -0.121 -3.989 -1.024; H 1.163 -4.181 -0.172; O 1.486 -4.649 1.593; H 1.903 -3.853 1.990; H 0.533 -4.505 1.786; O 4.991 -2.266 3.548; H 4.088 -2.132 3.175; H 5.448 -1.430 3.372; O -0.177 -0.119 -3.679; H -0.214 0.629 -3.038; H 0.397 0.190 -4.396; O -4.667 -3.295 -0.988; H -4.986 -3.184 -1.896; H -4.466 -2.380 -0.673; O -1.104 -3.599 1.931; H -0.553 -2.785 1.876; H -1.468 -3.687 1.022; O -4.624 2.526 -1.156; H -3.734 2.902 -1.318; H -4.533 2.141 -0.264; O -1.897 -3.565 -0.771; H -1.851 -2.578 -0.749; H -2.852 -3.731 -0.926; O 4.739 2.685 1.085; H 4.196 2.931 0.319; H 4.325 1.850 1.406"}], "run_times": ["a search by a learned potential (OrbMol-v2, with a cheap continuum), with single points by B3LYP-D4 in C-PCM water in PySCF (22 atoms): 312 s on 16 vCPUs (Intel Xeon).", "relaxation of the likeliest forms by B3LYP-D4 in C-PCM water, in PySCF, 5 runs (22 to 25 atoms): 316 to 2,794 s each on 16 vCPUs (AMD EPYC, Intel Xeon).", "a search by a learned potential (OrbMol-v2, with a cheap continuum), with single points and forces by B3LYP-D4 in C-PCM water in PySCF, 3 runs (22 to 25 atoms): 856 to 1,841 s each on 16 vCPUs (AMD EPYC).", "a search by a learned potential (OrbMol-v2, with a cheap continuum), with single points by B3LYP-D4 in C-PCM water in PySCF, 2 runs (3 to 6 atoms): 18 to 52 s each on 8 vCPUs (AMD EPYC).", "relaxation of the likeliest forms by B3LYP-D4 in C-PCM water, in PySCF, 2 runs (3 to 6 atoms): 17 to 27 s each on 4 vCPUs (AMD EPYC).", "vibrations by B3LYP-D4 in C-PCM water, in PySCF, 2 runs (3 to 6 atoms): 5 to 36 s each on 4 vCPUs (AMD EPYC).", "def2-TZVPD single points in PySCF, in four functionals in SMD water, and in ωB97M-V also in C-PCM and a vacuum, 8 runs (3 to 22 atoms): 11 to 1,623 s each on 4 vCPUs (AMD EPYC).", "vibrations by B3LYP-D4 in C-PCM water, in PySCF, 6 runs (16 to 22 atoms): 358 to 1,264 s each on 16 vCPUs (AMD EPYC, Intel Xeon).", "a search of outer waters by a learned potential (OrbMol-v2, with a cheap continuum), 5 runs (42 to 55 atoms): 415 to 1,179 s each on 32 vCPUs (AMD EPYC, Intel Xeon).", "relaxation with outer waters by B3LYP-D4 in C-PCM water, in PySCF, 3 runs (55 atoms): 1,385 to 3,408 s each on 32 vCPUs (AMD EPYC).", "vibrations with outer waters by B3LYP-D4 in C-PCM water, in PySCF, 11 runs (42 to 55 atoms): 1,340 to 3,048 s each on 32 vCPUs (AMD EPYC, Intel Xeon).", "def2-TZVPD single points in PySCF, in three functionals in SMD water, 2 runs (55 atoms): 1,107 to 1,214 s each on 32 vCPUs (AMD EPYC).", "relaxation with outer waters by B3LYP-D4 in C-PCM water, in PySCF, 3 runs (42 atoms): 591 to 2,362 s each on 16 vCPUs (AMD EPYC, Intel Xeon).", "def2-TZVPD single points in PySCF, in three functionals in SMD water, 3 runs (42 atoms): 539 to 714 s each on 16 vCPUs (AMD EPYC).", "a search by a learned potential (OrbMol-v2, with a cheap continuum and a closed-shell stand-in for the centre), with single points and forces by B3LYP-D4 in C-PCM water in PySCF (25 atoms): 1,388 s on 16 vCPUs (Intel Xeon).", "def2-TZVPD single points in PySCF, in four functionals in SMD water, and in ωB97M-V also in C-PCM and a vacuum, 3 runs (19 to 25 atoms): 807 to 1,479 s each on 8 vCPUs (AMD EPYC, Intel Xeon).", "a search of outer waters by a learned potential (OrbMol-v2, with a cheap continuum), with a closed-shell stand-in for the centre (55 atoms): 1,533 s on 32 vCPUs (AMD EPYC)."]}